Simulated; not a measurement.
{"formula": "PbO2", "space_group": "P2_1/m", "property": "effective masses", "method": {"name": "r²SCAN+rVV10 without spin–orbit coupling or phonons, as the bare bands' conductivity masses, averaged over each edge's carriers at 300 K", "program": "The DFT code and BoltzTraP2 26.3.1"}, "notes": ["The layers lie in the ab plane.", "A carrier's mass is the harmonic mean over directions.", "The distance to the next band is the least at one k-point, among the states within 0.1 eV of the edge.", "Spin–orbit coupling on its heavy atoms can change the masses markedly.", "The moments are held in their order, which a real crystal may have lost at 300 K. Another order, even of nearly the same energy, can halve or double a heavy mass.", "Coordinates of k are in the reciprocal axes of the conventional cell.", "The remaining notes are on the crystal's structure and ground state.", "Where the moments lie on non-metals, the gap in r²SCAN+rVV10 can be far narrower than a hybrid functional's.", "r²SCAN+rVV10 can choose the wrong magnetic order, or give one to a crystal that really has none."], "caution": "Some of these results are doubtful; see the notes after them.", "values": {"electron_mass_mₑ": 10, "electron_masses_by_direction_mₑ": {"at 2° from the normal to the bc plane": 7.8, "along b": 8.2, "at 2° from c": 21}, "electron_mass_within_layers_mₑ": 8.3, "electron_density_of_states_mass_mₑ": 6.1, "effective_density_of_conduction_states_at_300_K_per_cm3": 3.8e+20, "conduction_bottom_at": "zone-boundary point k = (0.5, 0, −0.5)", "distance_to_the_next_conduction_band_of_its_spin_eV": 0.0, "hole_mass_mₑ": 3.0, "hole_masses_by_direction_mₑ": {"at 6° from c": 1.3, "along b": 6.6, "at 6° from the normal to the bc plane": 10}, "hole_mass_within_layers_mₑ": 5.1, "hole_density_of_states_mass_mₑ": 5.7, "effective_density_of_valence_states_at_300_K_per_cm3": 3.4e+20, "valence_top_at": "near k = (0.5, 0.17, 0)", "distance_to_the_next_valence_band_of_its_spin_eV": 0.2}, "structure": {"cell": {"a": 7.422, "b": 5.659, "c": 7.804, "beta": 112.05}, "sites": [["Pb", "2e", 0.1328, 0.25, 0.0331], ["Pb", "2e", 0.6525, 0.25, 0.15], ["Pb", "2e", 0.6878, 0.25, 0.6828], ["O", "2e", 0.066, 0.25, 0.5204], ["O", "2e", 0.2319, 0.25, 0.631], ["O", "4f", 0.0443, 0.5117, 0.1909], ["O", "4f", 0.3738, 0.0005, 0.0993]], "relaxed_in": "r²SCAN+rVV10", "starting_structure": "a calculated one from the Alexandria database"}, "ground_state": {"method": "r²SCAN+rVV10", "program": "dft", "energy_above_hull_meV_per_atom": 147, "magnetic_order": "antiferromagnetic"}, "notes_on_the_results": {"notes": ["The gap of these bands, 1.29 eV, is well under HSE06's, 2.30, so their edges may be other states than the real ones, or have other shapes.", "The remaining notes are on the crystal's structure and ground state.", "The crystal lies 147 meV per atom above another structure of this formula, a measured one (COD 9009091) in space group Pbcn."], "on_the_method": {"known_error": "We have no test on magnets or on bands as narrow as its electrons', whose masses depend strongly on the functional, and whose real carriers often hop as small polarons."}}, "run_times": {"this_property": ["r²SCAN+rVV10 single point with band energies, 6 runs (18 atoms, 144 k-points, spin-polarised): from 22 s (bands at 56 k-points) to 2.9 min (bands at 320 k-points) on 16 vCPUs, summing to 8.6 min.", "BoltzTraP2, band interpolation and Boltzmann transport (18 atoms, 12 bands, 556 irreducible k-points): 6 s on 4 vCPUs (AMD EPYC).", "Together these used 2.3 vCPU-hours."]}}